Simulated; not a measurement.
{"formula": "LaCr3Ti4O12", "space_group": "Im-3", "property": "plasma frequency and Fermi velocity", "method": {"name": "r²SCAN+U (U = 1 eV on Cr and 1.4 eV on Ti)", "program": "The DFT code and BoltzTraP2 26.3.1", "known_error": "In our tests on 28 metals, its plasma frequencies missed the measured ones by 13% in the median and were mostly too high, most of all in the magnets Fe and FeSn, at 1.7 and 2.6 times the measured."}, "notes": ["BoltzTraP2 interpolated the bands from 347 irreducible k-points. The sums over the Fermi surface are at 300 K, without spin–orbit coupling. The plasma frequency is Drude's, unscreened. All electrons are taken to have one mean free path λ, which isn't calculated. Correlations that make electrons heavier are left out.", "These figures depend on the U, and this method can leave a real Mott insulator metallic.", "These are the figures of the magnetic order that is given, and can change much with that order.", "The remaining notes are on the crystal's structure and ground state.", "r²SCAN+U can choose the wrong magnetic order, or give one to a crystal that really has none."], "caution": "The crystal's structure or ground state is in some doubt; see the notes after the results.", "structure": {"cell": {"a": 7.544}, "sites": [["La", "2a", 0, 0, 0], ["Cr", "6b", 0, 0.5, 0.5], ["Ti", "8c", 0.25, 0.25, 0.25], ["O", "24g", 0, 0.1822, 0.2989]], "relaxed_in": "r²SCAN+U (U = 1 eV on Cr and 1.4 eV on Ti)", "starting_structure": "a calculated one from the Open Quantum Materials Database"}, "values": {"plasma_frequency_eV": 1.37, "rms_fermi_velocity_1e5_m_per_s": 2.28, "resistivity_times_mean_free_path_1e-16_ohm_m2": 61.4, "spin_polarisation_of_current_percent": 100}, "ground_state": {"method": "r²SCAN+U", "program": "dft", "energy_above_hull_meV_per_atom": 29, "magnetic_order": "ferromagnetic", "kind_of_order_is_decided_in_this_method": false}, "notes_on_the_results": {"notes": ["The mean plasma frequency is 1.37 eV for the majority spin and 0.01 eV for the minority spin, which add in squares. In these sums the two spins have 0.15 and 0.00 states per eV and atom. With one relaxation time, the current's spin polarisation is 100%, in favour of the majority spin.", "The remaining notes are on the crystal's structure and ground state.", "The lowest calculated mixture of competing phases rests on the fitted energy of Cr, with which that metal's compounds are usually off by 0.1 eV for each of its atoms, and seldom by over 0.3. Alloys and other metal-rich compounds of Cr are left out in r²SCAN+U, and one of them might lower the mixture.", "The magnetic order is undecided, since the lowest states are too close to rank with confidence.", "The crystal comes out as a metal with its U, which suits insulators: a U favours moments, and an order of charges or orbitals that would open a gap can be missed."]}, "run_times": {"this_property": ["r²SCAN+U single point with band energies, 7 runs (20 atoms, 8×8×8 k-mesh, spin-polarised): from 17 s (bands at 24 k-points) to 66 s (bands at 320 k-points) on 16 vCPUs (AMD EPYC), summing to 4.7 min.", "BoltzTraP2, band interpolation and Boltzmann transport, 4 runs (20 atoms, 9 bands): from 4 s (57 irreducible k-points) to 5 s (347 irreducible k-points) on 4 vCPUs (AMD EPYC), summing to 18 s.", "Together these used 77 vCPU-minutes."]}}